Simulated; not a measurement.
{"formula": "HfZr2N4", "space_group": "Cmcm", "property": "Bader charges", "method": {"name": "r²SCAN, with Bader's analysis of the density", "program": "our DFT code", "known_error": "In our tests on over 100 crystals, our DFT code's and VASP's mean charges of an element differed by 0.01 e in the median, and by about 0.3 e at most, in perchlorates, where our DFT code's match a calculation with all the electrons."}, "notes": ["A Bader charge is not an oxidation state: in a salt it's usually smaller, and in an alloy it also counts how the atoms share the space.", "Our own script averages the atoms' charges, and gives any maximum of the density on a bond between two like atoms of a non-metal or metalloid to those atoms.", "The values leave out spin–orbit coupling."], "caution": "The crystal's structure or ground state is in some doubt; see the notes after the results.", "values": {"mean_charges_e": {"Hf": 2.41, "Zr": 2.35, "N": -1.78}, "mean_basin_volumes_Å3": {"Hf": 11.0, "Zr": 10.4, "N": 13.3}}, "structure": {"cell": {"a": 3.112, "b": 10.432, "c": 10.482}, "sites": [["Hf", "4c", 0, 0.1163, 0.25], ["Zr", "8f", 0, 0.3686, 0.0742], ["N", "4a", 0, 0, 0], ["N", "4c", 0, 0.4769, 0.25], ["N", "8f", 0, 0.271, 0.6224]], "relaxed_in": "r²SCAN", "starting_structure": "a calculated one from the Alexandria database"}, "ground_state": {"method": "r²SCAN", "program": "our DFT code", "energy_above_hull_meV_per_atom": 59, "magnetic_order": "none"}, "notes_on_the_results": {"notes": ["The remaining notes are on the crystal's structure and ground state.", "In r²SCAN, a gap as narrow as this crystal's is often half the real one, or less."]}, "run_times": {"this_property": ["Our DFT code, r²SCAN single point with Bader charges (14 atoms, 240 k-points): 17 s on 4 vCPUs (AMD EPYC)."]}}